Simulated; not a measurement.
{"formula": "MgGa2HfO6", "space_group": "R3", "property": "effective masses", "method": {"name": "r²SCAN without spin–orbit coupling or phonons, as the bare bands' conductivity masses, averaged over each edge's carriers at 300 K", "program": "The DFT code and BoltzTraP2 26.3.1", "known_error": "We have no test on bands as narrow as its holes', whose masses depend strongly on the functional, and whose real carriers often hop as small polarons, while in our tests the electrons' masses of 12 semiconductors were 8% off HSE06's."}, "notes": ["A carrier's mass is the harmonic mean over directions.", "The distance to the next band is the least at one k-point, among the states within 0.1 eV of the edge.", "Coordinates of k are in the reciprocal axes of the conventional cell.", "The remaining notes are on the crystal's structure and ground state.", "The gap in r²SCAN is typically 20 to 30% too narrow, by our tests."], "values": {"electron_mass_mₑ": 0.39, "electron_masses_by_direction_mₑ": {"in the ab plane": 0.4, "along c": 0.39}, "electron_density_of_states_mass_mₑ": 0.39, "effective_density_of_conduction_states_at_300_K_per_cm3": 6e+18, "conduction_bottom_at": "Γ", "distance_to_the_next_conduction_band_eV": 1.8, "hole_mass_mₑ": 5.2, "hole_masses_by_direction_mₑ": {"in the ab plane": 4.9, "along c": 5.7}, "hole_density_of_states_mass_mₑ": 12, "effective_density_of_valence_states_at_300_K_per_cm3": 1.1e+21, "valence_top_at": "near k = (0, 0, 0.63)", "distance_to_the_next_valence_band_eV": 0.0}, "structure": {"cell": {"a": 5.135, "c": 13.775}, "sites": [["Mg", "3a", 0, 0, 0], ["Ga", "3a", 0, 0, 0.2137], ["Ga", "3a", 0, 0, 0.7077], ["Hf", "3a", 0, 0, 0.4964], ["O", "9b", 0.0405, 0.3528, 0.7729], ["O", "9b", 0.0441, 0.6869, 0.2725]], "relaxed_in": "r²SCAN", "starting_structure": "a calculated one from the Alexandria database"}, "ground_state": {"method": "r²SCAN", "program": "dft", "energy_above_hull_meV_per_atom": 103, "magnetic_order": "none"}, "run_times": {"this_property": ["r²SCAN single point with band energies, 2 runs (10 atoms, 98 k-points): 13 s (bands at 90 k-points) and 19 s (bands at 169 k-points) on 4 vCPUs (AMD EPYC).", "r²SCAN single point with band energies, 3 runs (10 atoms, 98 k-points): from 9 s (bands at 298 k-points) to 13 s (bands at 320 k-points) on 16 vCPUs (AMD EPYC), summing to 35 s.", "BoltzTraP2, band interpolation and Boltzmann transport (10 atoms, 6 bands, 525 irreducible k-points): 9 s on 4 vCPUs (AMD EPYC).", "Together these used 12 vCPU-minutes."]}}